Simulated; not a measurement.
{"formula": "ScHfZnAl", "space_group": "P4mm", "property": "relaxed structure and formation energy", "method": {"name": "r²SCAN", "program": "dft", "known_error": "On alloys and other crystals with few anions or none in our tests, it missed measured formation enthalpies by 0.05 eV per atom and volumes by 1.5% on average. Its competing phases and elements may have used any of our builds. Put on one zero, their energies agreed within 0.13 meV per atom in nine of ten, but about one magnetic run in fifty ended in another state."}, "notes": ["A learned potential took the relaxation's first steps, and DFT finished it. No distortion of lower symmetry was looked for, except any that an order of spins or orbitals brings, so the crystal may be unstable against one.", "The values with spin–orbit coupling rest on a further run, with no atom moved and the spins started along c. All the others leave it out.", "The hull is built from a list of measured and predicted phases of these elements, in the same method. Most of those were relaxed by a learned potential and then loosely by DFT, which in a few left the potential's cell as it was.", "In our tests the cohesive energies of 22 transition metals missed by 0.4 eV per atom on average, and a compound carries its elements' errors in proportion.", "The states at the Fermi level are averaged over about 0.1 eV.", "The formation energy is relative to hcp Sc (ferromagnetic in r²SCAN, unlike the real metal; the moments lower that metal by about 40 meV per Sc atom), hcp Hf, hcp Zn and fcc Al.", "Our list of phases has no other structure of this formula, so none was compared."], "caution": "Some of these results are doubtful; see the notes after them.", "structure": {"cell": {"a": 3.257, "c": 6.927}, "sites": [["Sc", "1a", 0, 0, 0], ["Hf", "1a", 0, 0, 0.4832], ["Zn", "1b", 0.5, 0.5, 0.24], ["Al", "1b", 0.5, 0.5, 0.7385]], "relaxed_in": "r²SCAN", "before_relaxation": {"source": "a calculated one from the Alexandria database", "space_group": "P4mm", "cell": {"a": 3.251, "c": 7.057}, "sites": [["Sc", "1a", 0, 0, 0], ["Hf", "1a", 0, 0, 0.4846], ["Zn", "1b", 0.5, 0.5, 0.2407], ["Al", "1b", 0.5, 0.5, 0.7399]]}}, "values": {"formation_energy_eV_per_atom": -0.367, "energy_above_hull_meV_per_atom": 74, "cohesive_energy_eV_per_atom": 4.23, "band_gap_eV": 0.0, "states_at_fermi_level_per_eV_per_atom": 0.35, "unenhanced_sommerfeld_coefficient_mJ_per_K2_per_mol_of_atoms": 0.83, "density_g_per_cm3": 7.14, "volume_Å3_per_atom": 18.37, "magnetic_order": "ferromagnetic", "kind_of_order_is_decided_in_this_method": false, "net_moment_μB_per_formula_unit": 0.14, "formation_energy_with_spin_orbit_eV_per_atom": -0.368, "band_gap_with_spin_orbit_eV": 0.0, "states_at_fermi_level_with_spin_orbit_per_eV_per_atom": 0.35, "dimensions_of_bonding": 3, "is_polar": true, "nearest_neighbours_Å": {"Sc–Zn": 2.84, "Hf–Zn": 2.85, "Hf–Al": 2.9}, "neighbours": {"Sc": "4 Zn at 2.84 Å, 4 Al at 2.93 Å, 4 Sc at 3.26 Å and 2 Hf at 3.35 and 3.58 Å", "Hf": "4 Zn at 2.85 Å, 4 Al at 2.90 Å, 4 Hf at 3.26 Å and 2 Sc at 3.35 and 3.58 Å", "Zn": "4 Sc at 2.84 Å, 4 Hf at 2.85 Å and 4 Zn at 3.26 Å", "Al": "4 Hf at 2.90 Å, 4 Sc at 2.93 Å and 4 Al at 3.26 Å"}, "shortest_distances_of_other_pairs_Å": {"Zn–Al": 3.45}, "lowest_mixture_of_other_formulas": [{"formula": "ScZn", "space_group": "Pm-3m", "share_of_atoms": 0.5, "formation_energy_eV_per_atom": -0.407, "structure_is_from": "the Materials Project"}, {"formula": "Hf6Al7", "space_group": "R-3m", "share_of_atoms": 0.325, "formation_energy_eV_per_atom": -0.489, "structure_is_from": "Alexandria"}, {"formula": "Hf4Al3", "space_group": "P6/mmm", "share_of_atoms": 0.175, "formation_energy_eV_per_atom": -0.446, "structure_is_from": "the Materials Project"}], "energy_above_that_mixture_meV_per_atom": 74}, "notes_on_the_results": {"notes": ["The magnetic order is undecided, since the lowest states are too close to rank with confidence. DFT often gives a metal weak moments that the real one lacks, so this one's may not be real."]}, "run_times": {"relaxation_and_ground_state": ["The learned potential PET-MAD, first guess at the structure, which DFT may not use (4 atoms): 15 s on 4 vCPUs (AMD EPYC).", "r²SCAN single point, 10 runs: from 7 s (4 atoms, 432 k-points, light settings) to 33 s (8 atoms, 216 k-points, spin-polarised, light settings) on 4 vCPUs (AMD EPYC), summing to 2.9 min.", "r²SCAN relaxation (4 atoms, 512 k-points, spin-polarised, 6 steps): 19 s on 4 vCPUs (AMD EPYC).", "r²SCAN relaxation, 2 runs (4 atoms, 2,800 k-points): 17 s (5 steps) and 24 s (spin-polarised, 6 steps) on 16 vCPUs (AMD EPYC).", "r²SCAN single point with band energies (4 atoms, 2,800 k-points, bands at 270 k-points, spin-polarised): 15 s on 16 vCPUs (AMD EPYC).", "r²SCAN single point with density of states (4 atoms, 2,000 k-points, spin-polarised): 42 s on 4 vCPUs (AMD EPYC).", "r²SCAN+SOC single point with density of states (4 atoms, 2,000 k-points): 32 s on 16 vCPUs (AMD EPYC).", "Together these used 40 vCPU-minutes."]}}